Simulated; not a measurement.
{"formula": "BaMg30MnO32", "space_group": "P4/mmm", "property": "Bader charges", "method": {"name": "r²SCAN+U (U = 1.7 eV on Mn), with Bader's analysis of the density", "program": "our DFT code", "known_error": "In our tests on over 100 crystals, our DFT code's and VASP's mean charges of an element differed by 0.01 e in the median, and by about 0.3 e at most, in perchlorates, where our DFT code's match a calculation with all the electrons."}, "notes": ["Sites are numbered by element in the order of the structure's list, and are given only where an element's atoms differ by 0.05 e or more.", "A Bader charge is not an oxidation state: in a salt it's usually smaller, and in an alloy it also counts how the atoms share the space.", "Our own script averages the atoms' charges, and gives any maximum of the density on a bond between two like atoms of a non-metal or metalloid to those atoms.", "The remaining notes are on the crystal's structure and ground state.", "In our tests on oxides of divalent Mn or Ni, the gap in r²SCAN with a U was mostly too narrow, by up to 1.8 eV.", "r²SCAN+U can choose the wrong magnetic order, or give one to a crystal that really has none."], "caution": "The crystal's structure or ground state is in some doubt; see the notes after the results.", "values": {"mean_charges_e": {"Ba": 1.35, "Mg": 1.74, "Mn": 1.46, "O": -1.72}, "charges_of_unlike_sites_e": {"O1": -1.68, "O2": -1.7, "O3": -1.74, "O4": -1.67, "O5": -1.74, "O6": -1.7, "O7": -1.74, "O8": -1.75}, "mean_basin_volumes_Å3": {"Ba": 18.1, "Mg": 4.6, "Mn": 9.1, "O": 14.4}}, "structure": {"cell": {"a": 8.559, "c": 8.562}, "sites": [["Ba", "1a", 0, 0, 0], ["Mg", "1b", 0, 0, 0.5], ["Mg", "1d", 0.5, 0.5, 0.5], ["Mg", "2e", 0, 0.5, 0.5], ["Mg", "2f", 0, 0.5, 0], ["Mg", "4j", 0.2562, 0.2562, 0], ["Mg", "4k", 0.2507, 0.2507, 0.5], ["Mg", "8s", 0.2572, 0, 0.2573], ["Mg", "8t", 0.2498, 0.5, 0.2519], ["Mn", "1c", 0.5, 0.5, 0], ["O", "2g", 0, 0, 0.2786], ["O", "2h", 0.5, 0.5, 0.2579], ["O", "4i", 0, 0.5, 0.2565], ["O", "4l", 0.2781, 0, 0], ["O", "4m", 0.2553, 0, 0.5], ["O", "4n", 0.2486, 0.5, 0], ["O", "4o", 0.2507, 0.5, 0.5], ["O", "8r", 0.2498, 0.2498, 0.2496]], "relaxed_in": "r²SCAN+U (U = 1.7 eV on Mn)", "starting_structure": "a calculated one from the Materials Project"}, "ground_state": {"method": "r²SCAN+U", "program": "our DFT code", "energy_above_hull_meV_per_atom": 90, "magnetic_order": "ferromagnetic", "kind_of_order_is_decided_in_this_method": false}, "notes_on_the_results": {"notes": ["The remaining notes are on the crystal's structure and ground state.", "The magnetic order is undecided, since the lowest states are too close to rank with confidence. The spins lie 8.6 Å or more apart and hardly couple, so they would be paramagnetic at all but the lowest temperatures."]}, "run_times": {"this_property": ["Our DFT code, r²SCAN+U single point with Bader charges (64 atoms, 72 k-points, spin-polarised): 90 s on 16 vCPUs (Intel Xeon)."]}}